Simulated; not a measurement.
{"formula": "Au4InSi", "space_group": "P-1", "property": "electric field gradients and quadrupole couplings", "method": {"name": "r²SCAN", "program": "dft", "known_error": "These runs use's own PAW data, which differ from the ground state's."}, "notes": ["The gradients are for atoms at rest. Vzz is the tensor's principal value of largest size. A coupling is the size of eQVzz/h, for the isotope's tabulated quadrupole moment Q (Stone, IAEA, INDC(NDS)-0833, 2021). A site's number counts its element's sites in the structure's order.", "Spin–orbit coupling is left out, which can move the gradients at and beside Au and In. In our tests it moved some heavy elements' by next to nothing, and Bi's in Bi₂Se₃ by over half."], "caution": "Some of these results are doubtful; see the notes after them.", "structure": {"cell": {"a": 4.732, "b": 7.537, "c": 7.073, "alpha": 100.05, "beta": 104.34, "gamma": 98.81}, "sites": [["Au", "2i", 0.2462, 0.4175, 0.0711], ["Au", "2i", 0.0755, 1.0648, 0.813], ["Au", "2i", 0.1354, 0.428, 0.6644], ["Au", "2i", 0.5179, 0.1545, 0.2614], ["In", "2i", 0.4253, 0.7839, 0.3043], ["Si", "2i", -0.0645, 0.7298, 0.6863]], "relaxed_in": "r²SCAN", "starting_structure": "a calculated one from the Alexandria database"}, "values": {"sites": {"Au1": {"Vzz_1e21_V_per_m2": -9.99, "asymmetry": 0.72, "Vzz_axis": "at 32° to its shortest bond (to Si)", "isotope": "197Au", "quadrupole_coupling_size_MHz": 132, "highest_NQR_line_MHz": 71.6}, "Au2": {"Vzz_1e21_V_per_m2": 18.2, "asymmetry": 0.71, "Vzz_axis": "at 89° to its shortest bond (to Si)", "isotope": "197Au", "quadrupole_coupling_size_MHz": 241, "highest_NQR_line_MHz": 130}, "Au3": {"Vzz_1e21_V_per_m2": 15.3, "asymmetry": 0.99, "isotope": "197Au", "quadrupole_coupling_size_MHz": 203, "highest_NQR_line_MHz": 117}, "Au4": {"Vzz_1e21_V_per_m2": -25.5, "asymmetry": 0.83, "Vzz_axis": "towards a neighbouring Si", "isotope": "197Au", "quadrupole_coupling_size_MHz": 337, "highest_NQR_line_MHz": 187}, "In": {"Vzz_1e21_V_per_m2": 14.1, "asymmetry": 0.7, "isotope": "115In", "quadrupole_coupling_size_MHz": 264, "highest_NQR_line_MHz": 42.1}, "Si": {"Vzz_1e21_V_per_m2": 2.3, "asymmetry": 0.45}}}, "ground_state": {"method": "r²SCAN", "program": "dft", "energy_above_hull_meV_per_atom": 7, "magnetic_order": "none"}, "notes_on_the_results": {"notes": ["By Löwdin's projections in the DFT code, Au2's d orbitals hold 9.69 electrons, and dxy + dx²−y² − (dxz + dyz)/2 − dz² is −0.12, with z along the axis of Vzz; Au3's d orbitals hold 9.63 electrons, and dxy + dx²−y² − (dxz + dyz)/2 − dz² is −0.10, with z along the axis of Vzz; Au4's d orbitals hold 9.64 electrons, and dxy + dx²−y² − (dxz + dyz)/2 − dz² is +0.10, with z along the axis of Vzz. These counts move charge from anions to cations, so they compare only between sites with like neighbours, and to about 0.03 electron. A positive imbalance makes Vzz more positive, but uneven p orbitals, which aren't counted, often outweigh it.", "The gradient at Au1, Au2, Au3 and Au4 is less sure than the known error says. Those of linear gold(I) were 11 to 38% too small, and those of square-planar gold(III) up to 1.9 mm/s off, most of all where the measured one is near zero.", "At In and Si, a coarser mesh of k-points may change the gradient by up to a quarter, or by 0.04 × 10²¹ V/m² where it is small.", "Where the asymmetry is near 1, Vzz's sign and axis say little.", "The remaining notes are on the crystal's structure and ground state.", "The crystal's relaxation moved far from the starting structure."]}, "run_times": {"this_property": ["r²SCAN single point with electric field gradients (12 atoms, 882 k-points): 55 s on 16 vCPUs (Intel Xeon).", "r²SCAN single point with electric field gradients on a coarser k-mesh as a check (12 atoms, 396 k-points): 3.0 min on 4 vCPUs (Intel Xeon).", "r²SCAN single point (12 atoms, 396 k-points): 59 s on 16 vCPUs (Intel Xeon).", "Together these used 43 vCPU-minutes."]}}